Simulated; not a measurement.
{"formula": "BaInF5", "space_group": "P2_1/c", "property": "relaxed structure and formation energy", "method": {"name": "r²SCAN", "program": "dft", "known_error": "On oxides and halides in our tests, it missed measured formation enthalpies by 0.07 eV per atom and volumes by 1% on average. Its competing phases and elements may have used any of our builds. Put on one zero, their energies agreed within 0.13 meV per atom in nine of ten, but about one magnetic run in fifty ended in another state."}, "notes": ["A learned potential took the relaxation's first steps, and DFT finished it. No distortion of lower symmetry was looked for, except any that an order of spins or orbitals brings, so the crystal may be unstable against one.", "The hull is built from a list of measured and predicted phases of these elements, in the same method. Most of those were relaxed by a learned potential and then loosely by DFT, which in a few left the potential's cell as it was.", "A label such as Ba1 counts that element's sites, in the structure's order.", "The formation energy is relative to bcc Ba, tetragonal In and F₂ molecules.", "The relaxed crystal is itself among the listed phases, one from the Materials Project.", "The gap of a halide in r²SCAN is typically 25 to 35% too narrow, by our tests."], "values": {"formation_energy_eV_per_atom": -3.432, "energy_above_hull_meV_per_atom": 21, "cohesive_energy_eV_per_atom": 4.69, "band_gap_eV": 5.84, "gap_is_direct": false, "least_direct_gap_eV": 5.85, "density_g_per_cm3": 5.07, "volume_Å3_per_atom": 16.23, "magnetic_order": "none", "dimensions_of_bonding": 3, "is_polar": false, "nearest_neighbours_Å": {"In–F": 2.05, "Ba–F": 2.63}, "neighbours": {"Ba1": "9 F at 2.63 to 2.96 Å [1 more F at 3.40 Å]", "Ba2": "10 F at 2.65 to 3.15 Å", "In1 and In2": "6 F at 2.05 to 2.15 Å [InF₆ octahedron, angles 79 to 114°]", "F1, F4, F5, F6, F8 and F9": "1 In at 2.05 to 2.08 Å and 2 Ba at 2.63 to 2.88 Å", "F2 and F3": "1 In at 2.07 to 2.09 Å and 3 Ba at 2.69 to 3.15 Å", "F7": "2 In at 2.09 and 2.13 Å (134° apart)", "F10": "2 In at 2.10 and 2.15 Å (154° apart) and 1 Ba at 3.01 Å"}, "shortest_distances_of_other_pairs_Å": {"Ba–In": 3.75, "In–In": 3.88}, "lowest_mixture_of_other_formulas": [{"formula": "Ba3In2F12", "space_group": "P4/mbm", "share_of_atoms": 0.607, "formation_energy_eV_per_atom": -3.603, "structure_is_from": "the Materials Project"}, {"formula": "BaIn2F8", "space_group": "C2/m", "share_of_atoms": 0.393, "formation_energy_eV_per_atom": -3.22, "structure_is_from": "Alexandria"}], "energy_above_that_mixture_meV_per_atom": 21}, "structure": {"cell": {"a": 7.588, "b": 7.707, "c": 15.619, "beta": 95.66}, "sites": [["Ba", "4e", 0.003, 0.1484, 0.363], ["Ba", "4e", 0.303, 0.6547, 0.4131], ["In", "4e", 0.1923, 0.1806, 0.1247], ["In", "4e", 0.4947, 0.1196, 0.3378], ["F", "4e", 0.0073, 0.5165, 0.604], ["F", "4e", 0.0243, 0.2006, 0.705], ["F", "4e", 0.0392, 0.1705, 0.5357], ["F", "4e", 0.3107, 0.6588, 0.2428], ["F", "4e", 0.3102, 0.5022, 0.907], ["F", "4e", 0.3109, 0.6999, 0.0693], ["F", "4e", 0.3165, 0.0455, 0.2301], ["F", "4e", 0.3314, 0.1707, 0.8487], ["F", "4e", 0.3555, 0.0804, 0.0401], ["F", "4e", 0.3984, 0.1386, 0.6499]], "relaxed_in": "r²SCAN", "before_relaxation": {"source": "a calculated one from the Materials Project", "space_group": "P2_1/c", "cell": {"a": 7.609, "b": 7.715, "c": 15.649, "beta": 95.56}, "sites": [["Ba", "4e", 0.0026, 0.1481, 0.3629], ["Ba", "4e", 0.3018, 0.6554, 0.4132], ["In", "4e", 0.1933, 0.1812, 0.1247], ["In", "4e", 0.4946, 0.1209, 0.3376], ["F", "4e", 0.0086, 0.5162, 0.6044], ["F", "4e", 0.0253, 0.1996, 0.7052], ["F", "4e", 0.0378, 0.1706, 0.5361], ["F", "4e", 0.3105, 0.6608, 0.243], ["F", "4e", 0.3114, 0.5003, 0.9079], ["F", "4e", 0.3113, 0.7013, 0.0696], ["F", "4e", 0.3176, 0.0451, 0.2299], ["F", "4e", 0.3301, 0.1695, 0.8474], ["F", "4e", 0.3559, 0.083, 0.0392], ["F", "4e", 0.3989, 0.1379, 0.6504]]}}, "notes_on_the_results": {"notes": ["Through its 9 F, Ba1 shares a face with 1 Ba, edges with 4 Ba and 3 In, and corners with 2 Ba and 3 In. Through its 10 F, Ba2 shares faces with 1 Ba and 1 In, edges with 4 Ba and 2 In, and corners with 4 In. Through its 6 F, In1 shares a face with 1 Ba, edges with 2 Ba, and corners with 4 Ba and 2 In (In–F–In 134 to 154°). Through its 6 F, In2 shares edges with 3 Ba, and corners with 3 Ba and 2 In (In–F–In 134 to 154°).", "Learned potentials relaxed some other structures of this formula and put them higher, and DFT didn't calculate them, so one may still be lower. The nearest are in space groups P2_1 and P2_12_12_1, and are estimated to lie about 20 and 30 meV per atom higher.", "No moments survive from a start with parallel spins.", "The band gap is indirect, from the zone-boundary point k = (0.5, 0, 0) to Γ. The least direct gap lies at Γ. Here k is in the reciprocal axes of the conventional cell."]}, "run_times": {"relaxation_and_ground_state": ["The learned potential PET-MAD, first guess at the structure, which DFT may not use (56 atoms): 17 s on 4 vCPUs (AMD EPYC).", "r²SCAN single point, 2 runs (56 atoms): 19 s (12 k-points, spin-polarised) and 28 s (50 k-points) on 16 vCPUs (AMD EPYC).", "r²SCAN relaxation (56 atoms, 12 k-points, 5 steps): 25 s on 16 vCPUs (AMD EPYC).", "r²SCAN single point with band energies, 2 runs (56 atoms, 12 k-points): 23 s (bands at 22 k-points) and 38 s (bands at 41 k-points) on 16 vCPUs (AMD EPYC).", "Together these used 37 vCPU-minutes."]}}